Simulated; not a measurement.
{"formula": "Eu4Os6O19", "space_group": "I23", "property": "magnetic ground state among collinear orders", "method": {"name": "r²SCAN", "program": "dft", "known_error": "On compounds whose moments are Eu's in our tests, it told rightly whether a magnet has a net moment or is an antiferromagnet in 40 of 65, gave a net moment to 25 of the 51 antiferromagnets, and gave moments to all 6 that have no magnetic order. Its competing phases and elements may have used any of our builds. Put on one zero, their energies agreed within 0.13 meV per atom in nine of ten, but about one magnetic run in fifty ended in another state."}, "notes": ["The moments are spins alone, and a site's is that within a sphere whose radius is about 0.4 of its atom's shortest bond. That holds only a third to three quarters of a 4d or 5d ion's spin.", "A label such as O1 counts that element's sites, in the structure's order.", "The values with spin–orbit coupling rest on a further run, with no atom moved and the spins started along c. All the others leave it out.", "r²SCAN can make the volume of a compound of divalent Eu 5% too small. It also binds trivalent Eu too weakly, by about 0.6 eV for each Eu atom beyond its usual error, in our test against measurement.", "The magnetic orders were compared without spin–orbit coupling, which is strong on Os, and can change which is lowest.", "r²SCAN can give a metal moments that are too large, or that the real one lacks, and can choose the wrong order."], "caution": "Some of these results are doubtful; see the notes after them.", "structure": {"cell": {"a": 9.049}, "sites": [["Eu", "8c", 0.1516, 0.1516, 0.1516], ["Os", "12e", 0.3635, 0.5, 0], ["O", "2a", 0, 0, 0], ["O", "12d", 0.3256, 0, 0], ["O", "24f", -0.0044, 0.3465, 0.2848]], "relaxed_in": "r²SCAN", "starting_structure": "a guess, made by putting other elements into another crystal's structure, and relaxing or resizing it with learned potentials"}, "values": {"magnetic_order": "antiferromagnetic", "kind_of_order_is_decided_in_this_method": true, "net_moment_μB_per_formula_unit": 0.0, "site_moments_μB": {"Eu": [6.32, -6.32], "Os": [0.53, -0.53], "O1": [0.06, -0.06], "O2": [0.05, -0.05]}, "with_spin_orbit": {"sizes_of_spin_moments_μB": {"Eu": 6.28, "Os": 0.47}}, "without_it_on_the_same_k_points": {"sizes_of_spin_moments_μB": {"Eu": 6.32, "Os": 0.53}}, "list_of_orders": [{"order": "the ground state's order (spins opposed in all of the Os–Os pairs at 3.52 Å, none of the Eu–Eu pairs at 3.88 Å and all of the Eu–Os pairs at 3.44 Å)", "energy_meV_per_magnetic_atom": -30}, {"order": "spins opposed in all of the Os–Os pairs at 3.52 Å, half of the Eu–Eu pairs at 3.88 Å and 1/4 of the Eu–Os pairs at 3.44 Å", "energy_meV_per_magnetic_atom": -25}, {"order": "spins opposed in all of the Os–Os pairs at 3.52 Å, none of the Eu–Eu pairs at 3.88 Å and none of the Eu–Os pairs at 3.44 Å", "energy_meV_per_magnetic_atom": -24}, {"order": "parallel spins (0.2 μB on Os)", "energy_meV_per_magnetic_atom": 0}]}, "ground_state": {"method": "r²SCAN", "program": "dft", "energy_above_hull_meV_per_atom": 0}, "notes_on_the_results": {"notes": ["By their coarse meshes of k-points, the list's energies can be several meV off.", "Its Eu has a moment of about 6 μB, which marks it as trivalent, or nearly so. The real trivalent ion has no moment in its ground state, since its orbital moment, which is left out here, cancels its spin. r²SCAN also puts its one empty majority-spin 4f level at or just above the Fermi level, which closes any real gap or makes it far too narrow.", "Os spins are parallel out to 2.47 Å, and opposed in all of the Os–Os pairs at 3.51 Å. Eu spins are parallel out to 3.88 Å, and opposed in all of the Eu–Eu pairs at 5.18 Å and in none at 6.88 Å.", "This is the lowest state found from 53 collinear starts. The list's distances and energies, per Eu or Os atom, are from rougher runs with fewer k-points, on the structure relaxed from parallel spins. With the full k-points, and relaxed only where that promised a gain, this state lies 25 meV per Eu or Os atom below parallel spins. The list leaves out further states, from −9.9 up.", "r²SCAN puts europium's filled 4f states too high, which often closes a gap. In that functional the crystal's electrons nearly fill whole bands, so the real one may well be a semiconductor."]}}